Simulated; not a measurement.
{"step": "Ti(CH3CH(CH3)O)4* + H* → Ti(CH3CH(CH3)O)3* + CH3CH(CH3)OH*", "face": "Ti₅Si₃(0001)", "about": "Part of a network of reactions for the thermal atomic layer deposition of Ti5Si3 on itself. The slab was cut from the crystal at rev-vdW-DF2's lattice (a = 7.444, c = 5.105 Å), and is 7.7 Å thick, with its lowest 53% of atoms held and Si and Ti outermost. In rev-vdW-DF2 it had the lowest surface energy of 13 endings of 3 low-index faces that aren't polar, each in its smallest cell, at chemical potentials midway between those of the film's equilibria with its two neighbouring solids. It's a magnet in rev-vdW-DF2, with up to 0.3 μB on an atom, and the learned potentials that proposed its structures take no spin. In rev-vdW-DF2's tests of this slab with Cl, CO and an adatom, a finer k-mesh than the energies' moved an energy of adsorption by up to 0.005 eV (0.2%), and more held layers by 0.08 eV (3.8%), where the percentages are of those energies' mean size. The moments lie in the slab's held underside, and the calculated crystal has none. They vary by a few μB a cell with the method and the k-mesh, at little cost in energy. r²SCAN+rVV10 would make the clean slab a stronger magnet, and 10 meV an atom lower than without spin, but that state isn't used.", "method": "Plane-wave PAW DFT in our DFT code. rev-vdW-DF2 made the structures and vibrations, from starts that learned potentials proposed, and r²SCAN+rVV10, optB88-vdW and RPBE are single points on those structures. optB88-vdW is close kin to rev-vdW-DF2, so their agreement shows little, and RPBE has no dispersion, so it binds large fragments too weakly. A star marks what is adsorbed. Each fragment is alone in its cell on a clean face, where a film that grows is crowded and rough. Energies are electronic, with no zero-point energy unless they say so. The slab is Ti54Si36, with its lowest 48 atoms held, in a cell of 1.44 nm² by 27.5 Å, with a dipole correction. Its k-mesh is 2×2 shifted for structures and 2×2 shifted for energies, which are extrapolated from a Gaussian smearing of 0.2 eV. Each energy had a search for lower electronic states. rev-vdW-DF2's also tested for a magnet, and the other methods have spin only where it found one. Wavenumbers are with the slab held still, so by the reduced mass the stretch of a bond to one of its atoms is too low, by up to about half where that atom is much the lighter. Reactants and products are each at their lowest found, and apart, from runs that aren't among those timed here. For a metal complex that any cycle doses, a whole silane, H2, O2, O3 and N2O, that is only among the forms in which it lands from the gas. Atoms count as bonded within 1.22 times the sum of their covalent radii plus 0.1 Å, and hollows of different stacking aren't told apart.", "search": "The learned potential PET-MAD began 18 scans and 40 guesses with the bonds half made, and refined the lowest, which it also tried at 24 other places. Another learned potential climbed from 32 copies of the lowest tops. DFT tried 3 of the lowest paths, and a lower one may exist. Moves between sites and conformers are taken to be faster than the step. One calculator jumped between all these structures, which is the likely cause of any warning on its trajectory's energy.", "known_errors": ["Against 15 barriers of small molecules on Ru, Rh, Ir and NiAl, derived from measurements (three are those of functionals that match molecular beams, one of them RPBE), the mean absolute error was 0.41 eV (46% of the mean size) in rev-vdW-DF2, 0.50 (55%) in r²SCAN+rVV10, 0.35 (39%) in optB88-vdW and 0.16 (18%) in RPBE. On average rev-vdW-DF2 put the 7 from the gas 0.56 eV (77%) too low, the 5 splittings on the surface 0.29 eV (31%) too low and the 3 recombinations 0.28 eV (22%) too high. In rev-vdW-DF2, 29 differences between them of over 0.2 eV (0.87 on average) were 58% off, and 86% had the right sign. So rev-vdW-DF2 missed our pass mark (0.2 eV and 25%, with differences under 50% off and 85% right in sign). RPBE met it. Trends between faces are barely tested. No measured case had a halogen, a precursor or a large ligand, or was on Mo or a silicide.", "In all 26 whole reactions that were checked against tabulated enthalpies (of metal halides, carbonyls and RuO₄), all four methods put the way from the gaseous precursor to the film too far uphill, by a mean 1.6 to 1.9 eV a molecule (47% to 57% of the mean size). Their spread doesn't show this error, and how it's shared among the steps is unknown.", "A random 162 steps were searched again on PET-MAD alone, about three times as hard and from another seed. In rev-vdW-DF2 its top was over 0.1 eV lower (about 14% of a typical barrier) in 24, and that much higher in 11. Only 10 of the lower ones were converged saddles that lead to the products, and those were at most 0.5 eV lower.", "As a test of the program alone, VASP made r²SCAN+rVV10 single points on the same structures for 1099 steps of smaller fragments without spin. Its barriers differed from our DFT code's by a mean 0.004 eV (0.6% of their mean size), and by at most 0.03."], "outcome": "The top is a saddle that was converged on DFT's forces, with a negative curvature along its mode. DFT relaxations from its two sides gave the structures before and after it. Those could stop at 0.05 eV/Å, so either may be a shelf and no true minimum. It's the highest point of a path of several stages, not all of which DFT followed.", "top_above_the_reactants_eV": {"rev-vdW-DF2": 2.75, "r²SCAN+rVV10": 2.95, "optB88-vdW": 2.79, "RPBE": 2.93, "range": "0.20 eV, 7% of their mean size (0.20 eV without RPBE)"}, "reaction_energy_eV": {"rev-vdW-DF2": 1.31, "r²SCAN+rVV10": 1.43, "optB88-vdW": 1.44, "RPBE": 1.1, "range": "0.34 eV, 26% of their mean size (0.13 eV without RPBE)", "signs": "agree"}, "rates": {"about": "By transition-state theory, at kT/h over the highest in free energy of the top and the two sides, with no tunnelling, diffusion or count of equivalent paths. Where two fragments meet, a constant is per site, and is to be multiplied by both coverages. The adsorbate's atoms vibrate harmonically on a rigid slab, with imaginary modes and those under 50 cm⁻¹ raised to that, which understates the entropy of what is loosely bound.", "°C": [200, 300, 400], "forward": {"rev-vdW-DF2_zero_point_change_to_the_top_eV": -0.09, "rev-vdW-DF2_prefactor_over_the_top_at_300_°C_per_s": "6.8e+12", "log10_rate_constant_per_s": {"rev-vdW-DF2": [-15.5, -10.5, -7.0], "r²SCAN+rVV10": [-17.7, -12.3, -8.5], "optB88-vdW": [-16.0, -10.9, -7.3], "RPBE": [-17.5, -12.1, -8.4], "range": [2.2, 1.8, 1.5], "range_without_RPBE": [2.2, 1.8, 1.5]}}, "backward": {"rev-vdW-DF2_zero_point_change_to_the_top_eV": -0.16, "rev-vdW-DF2_prefactor_over_the_top_at_300_°C_per_s": "1.7e+11", "log10_rate_constant_per_s": {"rev-vdW-DF2": [-2.4, -0.1, 1.6], "r²SCAN+rVV10": [-3.3, -0.7, 1.0], "optB88-vdW": [-1.6, 0.7, 2.2], "RPBE": [-6.6, -3.5, -1.3], "range": [5.0, 4.2, 3.5], "range_without_RPBE": [1.7, 1.4, 1.2]}}}, "in_rev-vdW-DF2": {"apart": {"Ti(CH3CH(CH3)O)4*": "Ti to 3 Ti; O to 1 Ti (×3)", "H*": "H to 3 Ti", "Ti(CH3CH(CH3)O)3*": "Ti to 3 Si and 4 Ti; O to 1 Ti (×3)", "CH3CH(CH3)OH*": "O to 1 Ti"}, "along_the_path": {"before": {"eV_against_the_top_on_the_structures_mesh": -1.08, "parting_Ti1–O23_Å": 2.06, "forming_O23–H46_Å": 2.4, "bonded": "Ti to 1 Si and 3 Ti; O to 1 Ti (×3); H to 1 Si and 2 Ti"}, "top": {"eV_against_the_top_on_the_structures_mesh": 0.0, "parting_Ti1–O23_Å": 2.18, "forming_O23–H46_Å": 1.29, "bonded": "Ti to 1 Si and 2 Ti; O to 1 Ti (×3); H to 1 Si and 1 Ti"}, "after": {"eV_against_the_top_on_the_structures_mesh": -0.36, "parting_Ti1–O23_Å": 2.19, "forming_O23–H46_Å": 1.0, "bonded": "Ti to 1 Si and 2 Ti; O to 1 Ti (×2)"}}, "at_the_top": {"bonds_to_the_slab_Å": {"Ti1–Si(s)": [2.47], "Ti1–Ti(s)": [3.08, 3.09], "O12–Ti(s)": [2.05], "O23–Ti(s)": [2.34], "O45–Ti(s)": [1.96], "H46–Si(s)": [1.87], "H46–Ti(s)": [2.05]}, "own_bonds_Å": {"C2–C6": 1.52, "C6–C8": 1.52, "Ti1–O12": 1.96, "C6–O12": 1.46, "C13–C17": 1.52, "C17–C19": 1.52, "Ti1–O23": 2.18, "C17–O23": 1.48, "C24–C28": 1.53, "C28–C30": 1.52, "Ti1–O34": 1.83, "C28–O34": 1.42, "C35–C39": 1.52, "C39–C41": 1.53, "Ti1–O45": 2.06, "C39–O45": 1.45}, "bader_charge_e": -0.54, "bader_charges_e": {"Ti1": 1.84, "C2": 0.01, "C6": 0.45, "C8": 0.03, "O12": -1.15, "C13": 0.0, "C17": 0.43, "C19": 0.01, "O23": -1.1, "C24": 0.03, "C28": 0.54, "C30": 0.02, "O34": -1.11, "C35": 0.01, "C39": 0.48, "C41": -0.04, "O45": -1.16}, "work_function_eV": {"clean": 4.54, "with_it": 3.21}, "d_band_centre_of_the_bonded_atoms_when_clean_eV": 0.95, "moment_of_the_cell_μB": {"clean": 1.9, "with_it": 1.75}, "largest_move_of_a_slab_atom_Å": 0.39, "wavenumbers_cm-1": "1202i 53 53 59 64 72 82 92 100 103 113 118 124 130 133 143 154 164 171 189 197 213 220 225 228 241 254 254 261 269 272 300 313 347 371 389 396 406 410 424 436 439 453 459 517 518 533 556 698 781 810 812 836 888 893 897 900 902 903 907 907 911 913 917 977 1072 1081 1084 1103 1111 1117 1119 1129 1143 1145 1147 1156 1212 1303 1308 1309 1312 1317 1319 1327 1328 1332 1342 1344 1348 1349 1360 1361 1362 1411 1417 1420 1422 1425 1425 1427 1429 1434 1435 1440 1440 1447 1452 1453 1479 2837 2858 2892 2894 2918 2928 2931 2934 2935 2939 2943 2947 2958 2977 2986 2996 2999 2999 3000 3007 3010 3014 3014 3022 3025 3031 3031 3035", "structure_Å": "Ti1 0.00 0.00 2.06; C2 -1.56 2.67 3.63; H3 -2.31 2.56 2.84; H4 -1.87 3.49 4.29; H5 -1.51 1.75 4.23; C6 -0.21 2.99 3.01; H7 -0.29 3.92 2.43; C8 0.89 3.14 4.05; H9 0.61 3.94 4.76; H10 1.84 3.43 3.58; H11 1.03 2.21 4.62; O12 0.14 1.95 2.05; C13 -3.20 -2.24 3.34; H14 -2.31 -2.85 3.15; H15 -3.63 -2.53 4.31; H16 -3.94 -2.47 2.55; C17 -2.88 -0.76 3.33; H18 -2.17 -0.53 4.14; C19 -4.14 0.09 3.52; H20 -4.55 -0.11 4.52; H21 -3.93 1.16 3.44; H22 -4.91 -0.17 2.78; O23 -2.14 -0.39 2.11; C24 1.03 -1.70 5.70; H25 2.08 -1.55 5.39; H26 0.68 -0.77 6.18; H27 1.01 -2.50 6.45; C28 0.16 -2.06 4.51; H29 -0.87 -2.24 4.89; C30 0.63 -3.32 3.78; H31 1.64 -3.18 3.38; H32 -0.03 -3.54 2.93; H33 0.62 -4.18 4.46; O34 0.09 -0.97 3.61; C35 3.89 -0.90 3.28; H36 4.52 -0.64 4.14; H37 3.34 -1.82 3.51; H38 4.54 -1.11 2.42; C39 2.94 0.24 2.97; H40 2.28 0.41 3.85; C41 3.68 1.54 2.65; H42 4.07 2.02 3.56; H43 4.56 1.33 2.00; H44 2.99 2.27 2.18; O45 2.05 -0.11 1.88; H46 -2.90 0.21 1.25; Ti(s) 2.21 -0.55 -0.03; Ti(s) 0.44 2.29 0.04; Si(s) -0.28 -0.12 -0.39; Ti(s) -2.54 -1.40 0.03; Si(s) -4.27 0.47 0.01"}}, "doubts": ["Some of these results are doubtful; see the notes after them."], "notes_on_the_results": {"doubts": ["Ti(CH3CH(CH3)O)4* has no spin in r²SCAN+rVV10, which would make the slab a stronger magnet. Its energy includes rev-vdW-DF2's change with spin less the clean slab's, of 0.00 eV.", "H* has no spin in r²SCAN+rVV10, which would make the slab a stronger magnet. Its energy includes rev-vdW-DF2's change with spin less the clean slab's, of -0.03 eV.", "H* had the program's warning on its electronic state: changed order, unconfirmed state.", "Ti(CH3CH(CH3)O)3* has no spin in r²SCAN+rVV10, which would make the slab a stronger magnet. Its energy includes rev-vdW-DF2's change with spin less the clean slab's, of 0.00 eV.", "Ti(CH3CH(CH3)O)3* had the program's warning on its electronic state: unconfirmed state.", "CH3CH(CH3)OH* has no spin in r²SCAN+rVV10, which would make the slab a stronger magnet. Its energy includes rev-vdW-DF2's change with spin less the clean slab's, of -0.01 eV.", "CH3CH(CH3)OH* had the program's warning on its electronic state: unconfirmed state.", "The top has no spin in r²SCAN+rVV10, which would make the slab a stronger magnet. Its energy includes rev-vdW-DF2's change with spin less the clean slab's, of -0.01 eV.", "The top had the program's warning on its electronic state: unconfirmed state."]}, "run_times": ["a search for a fragment's poses with the learned potential PET-MAD (135 atoms): 3,461 s on 16 vCPUs (Intel Xeon).", "a search for a step's saddles with the learned potential PET-MAD (136 atoms): 3,354 s on 16 vCPUs (Intel Xeon).", "rev-vdW-DF2 search for a saddle and its ends in our DFT code, with the learned potential PET-MAD choosing the steps, 2 runs (136 atoms): 12,155 to 30,649 s each on 16 vCPUs (Intel Xeon).", "rev-vdW-DF2 relaxation of a slab in our DFT code (90 atoms): 550 s on 16 vCPUs (Intel Xeon).", "rev-vdW-DF2 single point on a slab in our DFT code, with a search for lower electronic states, 5 runs (90 to 136 atoms): 37 to 5,764 s each on 16 vCPUs (AMD EPYC, Intel Xeon).", "r²SCAN+rVV10 single point on a slab in our DFT code, with a search for lower electronic states, 2 runs (90 to 136 atoms): 142 to 251 s each on 16 vCPUs (AMD EPYC, Intel Xeon).", "optB88-vdW single point on a slab in our DFT code, with a search for lower electronic states, 2 runs (90 to 136 atoms): 834 to 2,013 s each on 16 vCPUs (AMD EPYC, Intel Xeon).", "RPBE single point on a slab in our DFT code, with a search for lower electronic states, 2 runs (90 to 136 atoms): 937 to 1,026 s each on 16 vCPUs (AMD EPYC).", "searches for saddles and their ends with a learned potential, and not DFT (136 atoms): 33 s on one shared H100.", "rev-vdW-DF2 force constants of an adsorbate by finite differences in our DFT code, 8 runs (136 atoms): 1,377 to 4,513 s each on 16 vCPUs (AMD EPYC, Intel Xeon)."]}